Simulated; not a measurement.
{"property": "capture of carriers at a defect's level", "host": "α-Al₂O₃", "formula": "Al2O3", "space_group": "R-3c", "defect": "an interstitial O", "symbol": "O_i", "level": "(+1/0)", "series": ["Capture at the levels of O_i in α-Al₂O₃", "Capture at the (+1/0) level of O_i in α-Al₂O₃, alone and with a neighbouring defect", "Capture at the (+1/0) level of interstitials in α-Al₂O₃", "Capture at the (+1/0) level of interstitial O, in several hosts"], "method": "Every value is calculated by DFT, and not measured, in our plane-wave PAW DFT code. Each is under its method's name: the screened hybrid HSE06; DD-r²SCAN, which is r²SCAN with a share of 1/ε∞ = 0.322 of unscreened exact exchange; the middle-range hybrid HISS; or plain r²SCAN, whose gap is too narrow. The cell has 190 sites, on r²SCAN's lattice, with one mean-value k-point and smooth cutoffs centred on 510 eV (HSE06 and HISS) and 540 eV (DD-r²SCAN and r²SCAN). Each charge's start came from a search of many sites, shapes and spins in r²SCAN and HSE06, on an earlier build. HSE06 relaxed those starts. To find two states that a downhill path joins, one charge's structure is then given the other charge and relaxed. Each method relaxed both states at those spins, and followed each along the line through the minima, with closed shells kept unpolarised. Lower electronic states were searched for at both minima's structures, and not at the other points. The points take a looser SCF tolerance than the default, which moved a test's energy by under 0.2 meV. Where the carrier leaves its orbital on the defect, the difference of the two curves is extended as a straight line. Levels have Kumagai and Oba's correction (Phys. Rev. B 89, 195205), and count from that method's own band edges. The ions beyond the cell are added, as a second vibration that a point charge displaces, to the relaxation energies, Huang–Rhys factors, light, barriers and cross-sections. Cross-sections follow Alkauskas, Yan and Van de Walle (Phys. Rev. B 90, 075202), on each method's anharmonic curves. All take HSE06's electron–phonon coupling with the bands within 26 meV of the edge, uncorrected for the cell's charge, and a point charge's Sommerfeld factor at HSE06's harmonic mean mass. That analysis is by our own code. There is no spin–orbit coupling, dispersion term, vibrational entropy or narrowing of the gap by vibrations.", "lab_check": {"result": "This kind missed most of the marks that were set before it was compared with measurements. Only its levels passed. The figures are HSE06's, mostly for Si, Ge and GaN, and no gate oxide or silicon nitride was checked.", "levels": "Passed in HSE06 and DD-r²SCAN, and missed in the other two. 55 of 57 were found, and missed by 0.13 eV on average (10% of the gap), and by up to 0.67. DD-r²SCAN's missed by 0.13, HISS's by 0.18 and r²SCAN's by 0.28. Differences within a host missed by 0.14 eV, which is 90% of their mean size, though those over 0.2 eV had the right sign in 93% of pairs. The only three in oxides (Ga₂O₃ and ZnO) were all about 0.4 eV too shallow (34 to 71% of their depth). HSE06's gaps of GaN and AlN are 8% too narrow, and the other hybrids' 5 to 16% too wide. Oxides' gaps may be further off.", "relaxation_energies": "Missed. 20 were too large by 0.17 eV on average (53% of the measured mean), as an offset and not a factor, and the other hybrids' were larger still. In GaN about 0.07 eV of that comes from how the measured ones are defined. Changes within a host were good to 28%, and those over 0.1 eV had the right sign in 96% of pairs. Ten phonon energies were 37% too low, largely as they leave out the ions beyond the cell.", "light": "Missed. All 16 energies were too low, by 0.45 eV on average (17%; DD-r²SCAN's missed by 12% and HISS's by 11%) and by up to 1.3 in ZnO, though changes over 0.2 eV within a host all had the right sign. Ten widths in GaN were within 11% on average, but their order was unreliable.", "cross_sections": "Missed badly. 30 of 44 got a value. The 16 that release under three times their relaxation energy were off by a median factor of 10, and by up to 10⁵. The other 14 were off by a median factor of about 6,000, and by up to 10¹⁰ or more, nearly all too low, as were all 7 at attractive centres.", "barriers": "Missed. The cross-sections' own had a value for only 11, which missed by 0.02 eV on average, or as much as their size. Of the 16 classical barriers on the curves, 8 were under 0.1 eV, and the rest were 0.12 to 2.3 eV. So a high barrier or a small cross-section here doesn't show that the real capture is slow."}, "known_error": "A random sample, of 69 levels of 25 defects, was repeated in HSE06 in a cell about twice as large, at one k-point. In gaps over 2 eV the levels moved by 0.3% of the gap on average, the relaxation energies by 1.5% of their mean and the barriers by 5% of theirs. In narrower gaps those were 1.3%, 7% and 27%, the last mostly in a few cases. Cross-sections typically moved under twofold, but at worst by over 10⁵ (in Ge). By the later, fuller set of those repeats, about one in nine distances between the minima, and one in seven Huang–Rhys factors, moved by 10% or more. Searching 26 crossings in all coordinates changed their barriers by about 20% of their mean, and lowered 5 by over 0.1 eV. In a small cell, VASP's HSE06 repeated 172 sums of the two relaxation energies to 0.3% of their mean in the wider gaps, and to 0.5% in the narrower. In one more it ended in another electronic state, and was 55% higher. A barrier that rests on an extended curve is rough. Searching 61 defects again, with three times the random moves, found a lower state at 7 of their 183 stable charges (4%).", "definitions": "Q is the mass-weighted distance along the straight line from the higher charge's minimum (x = 0) to the lower's (x = 1). A charge's relaxation energy is its energy at the other's structure above its own minimum. Its phonon energy is from the cell's curvature along Q about that minimum, and its Huang–Rhys factor counts the phonons in its relaxation. A barrier on the curves is the least classical energy at which the two states meet, with the carrier at its band's edge. Tunnelling or a crossing off the line can make a real activation energy far lower, and a repulsive centre's field adds to it. Marcus's is (released − λ)²/4λ, for the mean relaxation energy λ, where the two are within twofold. A capture is inverted if it releases more than the final charge's relaxation energy. Light's energies are vertical ones, between the level and that band's edge. They're given where they lie in the gap and both charges keep the carrier on the defect, and don't show that it glows. A width is at half height, for a Gaussian. It takes one vibration along the line for all those in the cell, and so is narrower than they would give wherever soft and stiff ones both take part. A cross-section is for direct capture by many phonons alone, into one final structure, and is the coefficient over √(3kT/m), with the density-of-states mass. It leaves out capture through excited or hydrogen-like states, other vibrations, Auger capture and light, so a real one can be far larger. The carrier is taken to be in its band, though many oxides trap holes by themselves. A host's atom between the sites, with an empty site beside it, has sometimes just swung aside by about 1 Å, with its bonds whole. A small v is a vacancy.", "notes_with_values_in_HSE06_unless_they_name_another_method": ["Some of these results are doubtful; see the notes after them."], "band_gap_eV": {"HSE06": 8.11, "DD-r²SCAN": 10.15, "HISS": 9.45, "r²SCAN": 7.15}, "level_above_valence_band_eV": {"HSE06": 1.23, "DD-r²SCAN": 2.22, "HISS": 1.71, "r²SCAN": 0.55}, "distance_between_the_minima_u½Å": {"HSE06": 3.89, "DD-r²SCAN": 3.95, "HISS": 3.81, "r²SCAN": 4.03}, "longest_move_of_an_atom_Å": {"HSE06": 0.54, "DD-r²SCAN": 0.54, "HISS": 0.51, "r²SCAN": 0.58}, "part_of_each_relaxation_energy_from_ions_beyond_the_cell_eV": 0.39, "states": [{"charge": 1, "net_spin_μB": 1, "structure_in_HSE06": "One O lies between the sites, with 1 O at 1.32 Å and 1 Al at 1.76 Å. Of the host's other atoms, these have drawn apart: Al–O from 1.86 to 2.53 Å.", "relaxation_is_a_rough_one_from_an_extended_curve_in": "r²SCAN", "relaxation_energy_eV": {"HSE06": 1.46, "DD-r²SCAN": 1.79, "HISS": 1.78, "r²SCAN": 1.26}, "phonon_energy_meV": {"HSE06": 40, "DD-r²SCAN": 42, "HISS": 41, "r²SCAN": 41}, "Huang_Rhys_factor": {"HSE06": 30.0, "DD-r²SCAN": 37.0, "HISS": 38.0, "r²SCAN": 25.0}}, {"charge": 0, "net_spin_μB": 0, "structure_in_HSE06": "One O lies 0.72 Å from a 4-fold site of O, with 1 O at 1.43 Å and 2 Al at 1.84 to 1.92 Å.", "relaxation_energy_eV": {"HSE06": 1.81, "DD-r²SCAN": 1.9, "HISS": 1.92, "r²SCAN": 1.68}, "phonon_energy_meV": {"HSE06": 55, "DD-r²SCAN": 56, "HISS": 56, "r²SCAN": 53}, "Huang_Rhys_factor": {"HSE06": 30.0, "DD-r²SCAN": 31.0, "HISS": 31.0, "r²SCAN": 28.0}}], "electron_capture": {"reaction": "O_i(+1) + e⁻ → O_i(0)", "centre": "attractive", "energy_released_eV": {"HSE06": 6.89, "DD-r²SCAN": 7.93, "HISS": 7.73, "r²SCAN": 6.6}, "barrier_on_the_curves_eV": {"HSE06": "not found, as the level stops moving", "DD-r²SCAN": "not found, as the level stops moving", "HISS": "not found, as the level stops moving", "r²SCAN": "over 2.5"}, "Marcus's_barrier_eV": {"HSE06": "over 2.5", "DD-r²SCAN": "over 2.5", "HISS": "over 2.5", "r²SCAN": "over 2.5"}, "emitted_light_eV": {"HSE06": 5.07, "DD-r²SCAN": 6.03, "HISS": 5.81, "r²SCAN": 4.92}, "its_width_at_0_K_eV": {"HSE06": 0.51, "DD-r²SCAN": 0.51, "HISS": 0.51, "r²SCAN": 0.5}, "absorbed_light_that_frees_the_carrier_eV": {"DD-r²SCAN": 9.72}, "doubts_on_the_cross_section": "An attractive centre often captures much faster through its hydrogen-like states.", "direct_multiphonon_cross_section_at_300_K_cm²": {"r²SCAN": "under 1e-24"}, "in_HSE06": {"coupling_eV_per_u½Å": 0.09, "coupling_taken_at": "O_i(+1)", "Sommerfeld_factor_at_300_K": 10.0}}, "hole_capture": {"reaction": "O_i(0) + h⁺ → O_i(+1)", "centre": "neutral", "energy_released_eV": {"HSE06": 1.23, "DD-r²SCAN": 2.22, "HISS": 1.71, "r²SCAN": 0.55}, "barrier_rests_on_an_extended_curve_in": "HSE06, DD-r²SCAN, HISS and r²SCAN", "barrier_on_the_curves_eV": {"HSE06": 0.03, "DD-r²SCAN": 0.03, "HISS": 0.0}, "Marcus's_barrier_eV": {"HSE06": 0.03, "DD-r²SCAN": 0.02, "HISS": 0.0, "r²SCAN": 0.14}, "emitted_light_eV": {"DD-r²SCAN": 0.43}, "absorbed_light_that_frees_the_carrier_eV": {"HSE06": 3.04, "DD-r²SCAN": 4.11, "HISS": 3.63, "r²SCAN": 2.23}, "doubts_on_the_cross_section": "A value over 2.0e-14 cm² passes what s-wave scattering allows at 300 K, so it only shows that the capture is very fast.", "direct_multiphonon_cross_section_at_300_K_cm²": {"HSE06": 4.4e-14, "DD-r²SCAN": 4.5e-14, "HISS": 7.4e-14, "r²SCAN": 5.8e-16}, "its_range_among_the_hybrids_in_decades": 0.2, "in_HSE06": {"coupling_eV_per_u½Å": 0.047, "coupling_taken_at": "O_i(+1)", "Sommerfeld_factor_at_300_K": 1.0, "coefficient_at_300_K_cm³_per_s": 3.5e-07, "cross_section_cm²": {"150 K": 6.2e-14, "450 K": 3.6e-14}, "its_activation_energy_near_300_K_eV": -0.01}}, "agreement_between_methods": {"the_level_lies": {"in the gap's lower half": "HSE06, DD-r²SCAN, HISS and r²SCAN"}, "the_electron's_capture_is": {"inverted": "HSE06, DD-r²SCAN, HISS and r²SCAN"}, "the_hole's_capture_is": {"not inverted": "HSE06, HISS and r²SCAN", "inverted": "DD-r²SCAN"}, "range_of_λ_among_the_hybrids_as_percent_of_its_mean": 12}, "atoms_in_HSE06": {"orbital_that_takes_the_carrier": "By Löwdin's projections at x = 0.4 and one k-point, which can make like atoms differ, it has 47% on O1 (mostly p), 28% on O2 (mostly p), 9% on O3 (mostly p) and 5% on O5 (mostly p), and 1% on the half of the atoms that is furthest from the defect.", "bonds_and_near_distances_that_change_most_Å_from_+1_to_0": ["O1–Al3 2.523 → 1.923", "Al3–O2 2.075 → 2.520", "Al1–O2 2.534 → 2.265", "Al2–O1 2.436 → 2.263", "O8–Al1 1.750 → 1.881", "Al4–O2 2.041 → 1.923"], "columns": "atom | place at x = 0, in Å from the defect's middle | move to x = 1, in Å | moments at x = 0 and 1, in μB | Bader charges likewise", "nearest_atoms": ["O1 | 0.00 0.00 0.00 | 0.46 0.20 -0.09 | 0.52 0.00 | -0.39 -0.91", "O2 | 0.65 1.09 0.36 | -0.18 0.21 0.46 | 0.19 0.00 | -0.76 -0.91", "Al1 | -0.50 -0.90 1.43 | 0.10 0.15 -0.20 | 0.01 0.00 | 2.58 2.59", "O3 | -2.08 -0.58 0.44 | 0.06 0.05 -0.06 | 0.12 0.00 | -1.62 -1.72", "O4 | 0.38 -2.23 0.43 | 0.01 0.02 -0.05 | 0.03 0.00 | -1.70 -1.72", "O5 | 1.33 -0.69 -1.81 | 0.02 -0.10 -0.09 | 0.03 0.00 | -1.69 -1.71", "O6 | -1.11 0.94 -1.86 | -0.01 -0.04 0.00 | 0.01 0.00 | -1.71 -1.72", "Al2 | -0.43 2.32 -0.62 | 0.03 -0.07 0.11 | 0.01 0.00 | 2.59 2.59", "Al3 | 2.14 0.82 -1.06 | -0.07 -0.12 0.03 | 0.01 0.00 | 2.58 2.59", "O7 | -1.08 0.58 2.53 | -0.04 0.02 0.05 | 0.00 0.00 | -1.72 -1.72", "Al4 | 2.09 0.75 1.76 | -0.02 0.06 -0.01 | 0.00 0.00 | 2.59 2.59", "O8 | -1.10 -2.02 2.63 | 0.02 0.10 -0.10 | 0.00 0.00 | -1.73 -1.73"]}, "curves_in_HSE06": {"columns": "x | Q in u½Å | the cell's energy in eV above its own minimum, of O_i(+1) | of O_i(0). Brackets mark a point that the curve leaves out, as one charge's electrons are changing their state there or before it, and a dash one that wasn't obtained.", "points": ["-0.74 | -2.86 | 2.597 | 4.531", "-0.56 | -2.17 | 1.410 | 3.243", "-0.39 | -1.51 | 0.618 | 2.338", "-0.27 | -1.06 | 0.280 | 1.921", "0.00 | 0.00 | 0.000 | 1.418", "0.20 | 0.78 | 0.089 | 1.242", "0.40 | 1.55 | 0.267 | 0.990", "0.60 | 2.33 | 0.472 | 0.594", "0.80 | 3.11 | 0.725 | 0.186", "1.00 | 3.89 | (1.067) | 0.000", "1.18 | 4.59 | (1.496) | 0.204", "1.31 | 5.08 | – | 0.619", "1.45 | 5.64 | – | 1.418", "1.60 | 6.21 | – | 2.621"]}, "host_crystal": {"primitive_cell_Å": ["-4.7596 0.0000 0.0000", "2.3798 -4.1219 0.0000", "-2.3798 1.3740 4.3321"], "supercell_matrix": [[-2, -3, -1], [0, 2, -1], [3, 0, -1]], "nearest_image_Å": 12.7, "means_over_directions_in_r²SCAN": {"optical_permittivity": 3.1, "static_permittivity": 10.1, "mean_longitudinal_optical_phonon_meV": 108}, "masses_of_one_band_and_valley_in_HSE06": {"electron": {"density_of_states": 0.38, "harmonic_mean": 0.38}, "hole": {"density_of_states": 2.1, "harmonic_mean": 0.9}}}, "notes_on_the_results": {"notes_with_values_in_HSE06_unless_they_name_another_method": ["When the lowest O_i(+1) was given an electron, it relaxed to a state 0.16 eV above the lowest O_i(0).", "In HSE06, DD-r²SCAN and HISS the level stops moving along the line before it reaches the conduction band. An excited state, which an extended curve may follow, or other motions could still take it there, so this doesn't show that electrons are captured slowly.", "In HSE06 and DD-r²SCAN the carrier changes its orbital on the defect between the minima. The curves keep to one orbital, so barriers beyond that change are less sure.", "In HISS the curves leave out one or more points at or between the minima, from where the energy or slope breaks from their trend, so barriers beyond that are less sure."]}, "run_times": ["HSE06 relaxation and search for lower electronic states in our DFT code, 4 runs (191 atoms): 14 to 27 s each on one H200.", "HSE06 in our DFT code: both charges' relaxations, the points of both curves, and the searches for lower electronic states (191 atoms): 131 s on one H200.", "HSE06 relaxation of the perfect supercell, and band edges in the primitive cell, in our DFT code (190 atoms): 22 s on one H200.", "HSE06 electron–phonon couplings with the band edges in our DFT code (191 atoms): 95 s on one H200.", "DD-r²SCAN in our DFT code: both charges' relaxations, the points of both curves, and the searches for lower electronic states (191 atoms): 201 s on one H200.", "DD-r²SCAN relaxation of the perfect supercell, and band edges in the primitive cell, in our DFT code (190 atoms): 14 s on one H200.", "HISS in our DFT code: both charges' relaxations, the points of both curves, and the searches for lower electronic states (191 atoms): 188 s on one H200.", "HISS relaxation of the perfect supercell, and band edges in the primitive cell, in our DFT code (190 atoms): 28 s on one H200.", "r²SCAN in our DFT code: both charges' relaxations, the points of both curves, and the searches for lower electronic states (191 atoms): 605 s on 32 vCPUs (Intel Xeon).", "r²SCAN relaxation of the perfect supercell, and band edges in the primitive cell, in our DFT code (190 atoms): 12 s on 32 vCPUs (AMD EPYC)."]}